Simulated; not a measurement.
{"formula": "LiBaB3S6", "space_group": "Cc", "property": "Seebeck coefficient against doping and temperature", "of": {"carriers": "holes"}, "method": {"name": "Boltzmann equation at a constant relaxation time, on r²SCAN's bands with spin–orbit coupling", "program": "The DFT code and BoltzTraP2 26.3.1", "known_error": "In our only tests with gaps over 1 eV in r²SCAN, on three oxides and TiCoSb, whose gaps reach 2.2 eV, it fell short of all 14 measured coefficients, typically by a third."}, "notes": ["BoltzTraP2 interpolated the bands from 127 k-points that symmetry leaves distinct, and misses further points near the edges by about 2 meV.", "Each mass is that of one parabolic band with as many holes and the same conductivity or Seebeck coefficient.", "The values without an axis are for grains of all orientations side by side. In so low a symmetry the axes are the conductivity's principal ones, which are found anew at each doping and temperature.", "While one sign of carrier conducts, the coefficient depends on how the relaxation time changes with energy, and not on its length. The second set of values has scattering in proportion to the density of states, which in doped crystals missed measurements by more, nearly always falling short, and sometimes had the wrong sign.", "The highest power factor is sought among the dopings of 10¹⁷ to 10²¹ per cm³ that give the coefficient the carriers' own sign, and leave the Fermi level within 0.5 eV of the gap.", "Doping only moves the Fermi level in the static crystal's bands, which is crude at 10²¹ per cm³. Phonon drag and polarons are left out, and whether the crystal can be so doped or so heated isn't calculated.", "The remaining notes are on the crystal's structure and ground state.", "The gap in r²SCAN is typically 20 to 30% too narrow, by our tests."], "values": {"net_doping_per_cm3": [1e+18, 1e+19, 1e+20, 1e+21], "seebeck_coefficient_microvolt_per_K": {"300 K": [662, 464, 269, 90], "600 K": [727, 529, 331, 134], "900 K": [757, 558, 360, 160]}, "seebeck_coefficient_with_scattering_by_density_of_states_microvolt_per_K": {"300 K": [595, 398, 208, 59], "600 K": [691, 493, 296, 114], "900 K": [733, 535, 337, 143]}, "seebeck_coefficient_by_axis_microvolt_per_K": {"best conducting": {"300 K": [661, 463, 268, 87], "600 K": [724, 526, 328, 131], "900 K": [752, 554, 355, 155]}, "second": {"300 K": [665, 467, 272, 95], "600 K": [732, 533, 335, 139], "900 K": [759, 561, 362, 162]}, "third": {"300 K": [658, 460, 265, 86], "600 K": [726, 528, 330, 134], "900 K": [771, 573, 375, 183]}}, "conductivity_over_relaxation_time_1e18_per_ohm_m_s": {"300 K": [0.01, 0.1, 0.98, 7.3], "600 K": [0.0067, 0.067, 0.66, 5.4], "900 K": [0.0049, 0.049, 0.49, 4.2]}, "conductivity_over_relaxation_time_by_axis_1e18_per_ohm_m_s": {"best conducting": {"300 K": [0.017, 0.17, 1.6, 12], "600 K": [0.011, 0.11, 1.1, 8.8], "900 K": [0.008, 0.08, 0.78, 6.7]}, "second": {"300 K": [0.011, 0.11, 1.0, 7.9], "600 K": [0.0074, 0.073, 0.72, 6.1], "900 K": [0.0055, 0.055, 0.54, 4.7]}, "third": {"300 K": [0.0028, 0.028, 0.27, 1.9], "600 K": [0.0018, 0.018, 0.18, 1.4], "900 K": [0.0014, 0.014, 0.13, 1.2]}}, "fermi_level_below_the_valence_band_top_eV": {"300 K": [-0.14, -0.08, -0.01, 0.07], "600 K": [-0.34, -0.22, -0.1, 0.04], "900 K": [-0.55, -0.38, -0.19, 0.0]}, "conductivity_mass_in_electron_masses": {"300 K": [2.8, 2.8, 2.9, 3.8], "600 K": [4.2, 4.2, 4.3, 5.2], "900 K": [5.7, 5.7, 5.8, 6.7]}, "seebeck_mass_in_electron_masses": {"300 K": [3.7, 3.7, 3.7, 3.2], "600 K": [3.1, 3.1, 3.0, 2.6], "900 K": [2.6, 2.6, 2.5, 2.2]}, "highest_power_factor_over_relaxation_time_1e10_W_per_m_K2_s": {"300 K": 8.9, "600 K": 11, "900 K": 11}, "doping_at_that_power_factor_per_cm3": {"300 K": 3e+20, "600 K": 5e+20, "900 K": 7e+20}, "seebeck_coefficient_at_that_power_factor_microvolt_per_K": {"300 K": 176, "600 K": 190, "900 K": 197}, "gap_of_these_bands_eV": 3.14}, "structure": {"cell": {"a": 15.182, "b": 8.879, "c": 8.284, "beta": 117.45}, "sites": [["Li", "4a", 0, 0.1007, 0], ["Ba", "4a", 0.1577, 0.379, 0.4544], ["B", "4a", 0.1973, 0.042, 0.8814], ["B", "4a", 0.3281, 0.315, 0.9048], ["B", "4a", 0.417, 0.0003, 0.98], ["S", "4a", 0.0209, 0.3819, 0.0247], ["S", "4a", 0.0822, 0.0375, 0.3443], ["S", "4a", 0.2061, 0.2466, 0.8654], ["S", "4a", 0.2982, 0.0888, 0.4245], ["S", "4a", 0.3279, 0.4921, 0.3475], ["S", "4a", 0.4404, 0.202, 0.9879]], "relaxed_in": "r²SCAN", "starting_structure": "a measured one from the Crystallography Open Database"}, "ground_state": {"method": "r²SCAN", "program": "dft", "energy_above_hull_meV_per_atom": 0, "magnetic_order": "none"}, "notes_on_the_results": {"notes": ["The bands have a gap of 3.14 eV, against a gap of 3.14 eV without spin–orbit coupling.", "Within 0.3 eV of their top, the valence bands have maxima at a point near k = (0, 0.67, 0) (2 valleys) and at the zone-boundary point k = (1, 0, 0) (one valley, in one spin–orbit branch, 0.11 eV lower). Here k is in the reciprocal axes of the conventional cell. Valleys with a barrier of under 15 meV between them count as one. Where the coupling parts the spins, a valley that is named for a point may lie beside it."]}, "run_times": {"this_property": ["r²SCAN+SOC single point with band energies, 2 runs (22 atoms, 24 k-points): 34 s (bands at 30 k-points) and 2.1 min (bands at 137 k-points) on 16 vCPUs (AMD EPYC).", "BoltzTraP2, band interpolation and Boltzmann transport (22 atoms, 34 bands, 127 irreducible k-points): 7 s on 4 vCPUs (Intel Xeon).", "BoltzTraP2, band interpolation and search for valleys (22 atoms, 34 bands, 127 irreducible k-points): 2 s on 4 vCPUs (Intel Xeon).", "Together these used 44 vCPU-minutes."]}}